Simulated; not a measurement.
{"formula": "ScNi4Cu8", "space_group": "I4/mmm", "property": "orbital make-up of the electronic states", "method": {"name": "r²SCAN, with Löwdin's projections of the states", "program": "our DFT code", "known_error": "In our tests on 61 crystals, our DFT code and VASP agreed within 0.05 eV on a centre and 1 point on a share nine times in ten, but another choice of orbitals often changes a share by 10 to 60% of itself, and typically moves a centre by 0.1 eV, or by 0.3 for an early metal's d and 0.7 for a metal's p."}, "notes": ["Our DFT code projects the states on free atoms' orbitals, made orthogonal by Löwdin's method, and our own script averages over energy, so counts and shares are approximate.", "A shell's centre is the mean energy of the middle 80% of its filled states, over all its element's atoms, and its marks are the means around their 10% and 90% points. Its count includes its share of the bonds, so a formally empty shell has one too.", "Energies are from the Fermi level, and states are counted down to −12 eV, or −17 for Sc 3d. A shell may have gaps between its marks, so its centre is a mean and needn't be a level. Weight in a distant band can pull a mark far out, and the centre too.", "Densities of states are of both spins, and are converged to about 5%, except beside narrow peaks and in dips. Those at the Fermi level are averaged over about 0.1 eV, so beside a steep edge they take in its tail.", "The rest of the states lies in shells that aren't named, such as most elements' outer s, or in no orbital, as between the atoms. Most metals' empty p shells aren't projected on, so their neighbours' counts and shares take in part of that weight.", "The d shell of Sc is wide enough to take in part of the neighbours' states, so its weight in the filled states and at the Fermi level can be too high."], "values": {"filled_shells": {"Sc 3d": {"electrons_per_atom": 1.8, "centre_eV": -2.7, "lower_mark_eV": -5.2, "upper_mark_eV": -0.5}, "Ni 3d": {"electrons_per_atom": 9.0, "centre_eV": -1.75, "lower_mark_eV": -4.0, "upper_mark_eV": -0.5}, "Cu 3d": {"electrons_per_atom": 9.8, "centre_eV": -3.1, "lower_mark_eV": -4.4, "upper_mark_eV": -1.6}}, "states_at_the_fermi_level_per_eV_per_atom": 0.48, "mean_states_per_eV_per_atom_in_ranges_from_the_fermi_level": {"−1.5 to 0 eV": 1.39, "−0.3 to 0 eV": 0.62, "0 to 0.3 eV": 0.47, "0 to 1.5 eV": 0.51}, "shares_at_the_fermi_level_percent": {"Ni 3d": 48, "Cu 3d": 16, "Sc 3d": 8, "the rest": 28}, "states_at_the_fermi_level_per_eV_per_atom_of_its_element": {"Sc 3d": 0.48, "Ni 3d": 0.75, "Cu 3d": 0.12}}, "structure": {"cell": {"a": 8.166, "c": 4.72}, "sites": [["Sc", "2a", 0, 0, 0], ["Ni", "8f", 0.25, 0.25, 0.25], ["Cu", "8i", 0.3493, 0, 0], ["Cu", "8j", 0.2821, 0.5, 0]], "relaxed_in": "r²SCAN", "starting_structure": "a calculated one from the Alexandria database"}, "ground_state": {"method": "r²SCAN", "program": "our DFT code", "energy_above_hull_meV_per_atom": 68, "magnetic_order": "none"}, "notes_on_the_results": {"notes": ["Within 1.5 eV of the Fermi level the density of states, per eV and atom and averaged over about 0.1 eV, is highest (2.84) at −1.00 eV. It stays above half of that from −1.23 to −0.78 eV. Within 1.5 eV of the Fermi level it is lowest (0.38) at +1.40 eV."]}, "run_times": {"this_property": ["Our DFT code, r²SCAN single point with density of states (13 atoms, 9×9×9 k-mesh, 16×16×16 k-mesh for the density of states): 75 s on 16 vCPUs (Intel Xeon)."]}}